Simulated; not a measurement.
{"formula": "MgS", "space_group": "R3m", "property": "Seebeck coefficient against doping and temperature", "of": {"carriers": "holes"}, "method": {"name": "Boltzmann equation at a constant relaxation time, on r²SCAN's bands with spin–orbit coupling", "program": "The DFT code and BoltzTraP2 26.3.1", "known_error": "In our only tests with gaps over 1 eV in r²SCAN, on three oxides and TiCoSb, whose gaps reach 2.2 eV, it fell short of all 14 measured coefficients, typically by a third. Our checks add no k-points between the lines that a note describes, so a value can occasionally be off by several times what they show, above all where many bands cross near an edge, as in a supercell."}, "notes": ["Each mass is that of one parabolic band with as many holes and the same conductivity or Seebeck coefficient.", "The values without an axis are for grains of all orientations side by side.", "While one sign of carrier conducts, the coefficient depends on how the relaxation time changes with energy, and not on its length. The second set of values has scattering in proportion to the density of states, which in doped crystals missed measurements by more, nearly always falling short, and sometimes had the wrong sign.", "The highest power factor is sought among the dopings of 10¹⁷ to 10²¹ per cm³ that give the coefficient the carriers' own sign, and leave the Fermi level within 0.5 eV of the gap.", "Doping only moves the Fermi level in the static crystal's bands, which is crude at 10²¹ per cm³. Phonon drag and polarons are left out, and whether the crystal can be so doped or so heated isn't calculated.", "The remaining notes are on the crystal's structure and ground state.", "The gap in r²SCAN is typically 20 to 30% too narrow, by our tests."], "values": {"net_doping_per_cm3": [1e+18, 1e+19, 1e+20, 1e+21], "seebeck_coefficient_microvolt_per_K": {"300 K": [626, 430, 248, 117], "600 K": [763, 565, 370, null], "900 K": [832, 633, 436, 248]}, "seebeck_coefficient_with_scattering_by_density_of_states_microvolt_per_K": {"300 K": [524, 328, 149, 59], "600 K": [660, 462, 271, null], "900 K": [739, 541, 345, null]}, "seebeck_coefficient_by_axis_microvolt_per_K": {"a": {"300 K": [null, null, 288, 135], "600 K": [null, null, null, null], "900 K": [null, null, null, null]}, "c": {"300 K": [593, 396, 214, null], "600 K": [null, null, null, null], "900 K": [null, null, null, null]}}, "conductivity_over_relaxation_time_1e18_per_ohm_m_s": {"300 K": [0.014, 0.14, 1.3, 11], "600 K": [null, null, null, null], "900 K": [null, null, null, null]}, "conductivity_over_relaxation_time_by_axis_1e18_per_ohm_m_s": {"a": {"300 K": [null, null, 0.88, 9.5], "600 K": [null, null, null, null], "900 K": [null, null, null, null]}, "c": {"300 K": [0.024, 0.23, 2.1, 13], "600 K": [null, null, null, null], "900 K": [null, null, null, null]}}, "fermi_level_below_the_valence_band_top_eV": {"300 K": [-0.12, -0.06, 0.01, 0.1], "600 K": [-0.31, -0.19, -0.07, 0.07], "900 K": [-0.53, -0.35, -0.17, 0.02]}, "conductivity_mass_in_electron_masses": {"300 K": [2.1, 2.1, 2.2, 2.7], "600 K": [null, null, null, null], "900 K": [null, null, null, null]}, "seebeck_mass_in_electron_masses": {"300 K": [2.8, 2.8, 3.1, 4.4], "600 K": [4.0, 4.0, 4.1, null], "900 K": [4.6, 4.6, 4.6, 4.8]}, "highest_power_factor_over_relaxation_time_1e10_W_per_m_K2_s": {"300 K": null, "600 K": null, "900 K": null}, "doping_at_that_power_factor_per_cm3": {"300 K": null, "600 K": null, "900 K": null}, "seebeck_coefficient_at_that_power_factor_microvolt_per_K": {"300 K": null, "600 K": null, "900 K": null}, "gap_of_these_bands_eV": 4.13}, "structure": {"cell": {"a": 4.015, "c": 39.012}, "sites": [["Mg", "3a", 0, 0, 0], ["Mg", "3a", 0, 0, 0.1662], ["Mg", "3a", 0, 0, 0.4164], ["Mg", "3a", 0, 0, 0.5831], ["S", "3a", 0, 0, 0.1033], ["S", "3a", 0, 0, 0.3536], ["S", "3a", 0, 0, 0.5201], ["S", "3a", 0, 0, 0.937]], "relaxed_in": "r²SCAN", "starting_structure": "a calculated one from the Alexandria database"}, "ground_state": {"method": "r²SCAN", "program": "dft", "energy_above_hull_meV_per_atom": 27, "magnetic_order": "none"}, "notes_on_the_results": {"notes": ["The bands have a gap of 4.13 eV, against a gap of 4.14 eV without spin–orbit coupling.", "The sums count the calculated bands' states within 1.2 eV of the band edges, with BoltzTraP2's limit on the Fermi function's argument (fd._FD_XMAX) set to 60. For the second set, our script finds the mean squared velocity at each energy in bins of 0.005 meV, on up to eight randomly shifted k-meshes.", "BoltzTraP2 interpolated the bands from 871 k-points that symmetry leaves distinct, and misses further points near the edges by about 1 meV. The crystal's lattice planes lie up to 13.0 Å apart, so each k-point near a band edge was put on a line of 16 across the zone, at right angles to those planes. As a check, the sums were repeated with lines of half as many, and with a Fourier series that is smoother from one line to the next, each time with other random shifts. That changes the given tables of Seebeck coefficients and conductivities by 5% or less, with a coefficient's size taken as at least 86 μV/K and at most 500. Any that it changes by over 5%, or doesn't give, is null, as is an axis's coefficient wherever its conductivity is. So is any mass or power factor that rests on one, or itself changes by over 10%, or whose best doping isn't settled.", "The remaining notes are on the crystal's structure and ground state.", "The crystal lies 27 meV per atom above another structure of this formula, a measured one (COD 9008672) in space group Fm-3m."]}, "run_times": {"this_property": ["r²SCAN+SOC single point with band energies, 3 runs (8 atoms, 64 k-points): from 8 s (bands at 18 k-points) to 22 s (bands at 70 k-points) on 16 vCPUs (Intel Xeon), summing to 41 s.", "r²SCAN+SOC single point with band energies, 4 runs (8 atoms, 64 k-points): from 74 s to 6.0 min (both of those: bands at 197 k-points) on 4 vCPUs (Intel Xeon), summing to 13 min.", "BoltzTraP2, band interpolation and Boltzmann transport, 3 runs (8 atoms, 24 bands): from 34 s (443 irreducible k-points) to 48 s (871 irreducible k-points) on 4 vCPUs (AMD EPYC), summing to 2.1 min.", "Together these used 72 vCPU-minutes."]}}